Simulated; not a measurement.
{"formula": "MoIr5", "space_group": "P-62m", "property": "orbital make-up of the electronic states", "method": {"name": "r²SCAN, with Löwdin's projections of the states", "program": "our DFT code", "known_error": "In our tests on 61 crystals, our DFT code and VASP agreed within 0.05 eV on a centre and 1 point on a share nine times in ten, but another choice of orbitals often changes a share by 10 to 60% of itself, and typically moves a centre by 0.1 eV, or by 0.3 for an early metal's d and 0.7 for a metal's p."}, "notes": ["Our DFT code projects the states on free atoms' orbitals, made orthogonal by Löwdin's method, and our own script averages over energy, so counts and shares are approximate.", "A shell's centre is the mean energy of the middle 80% of its filled states, over all its element's atoms, and its marks are the means around their 10% and 90% points. Its count includes its share of the bonds, so a formally empty shell has one too.", "Energies are from the Fermi level, and states are counted down to −12 eV, or −17 for Mo 4d. A shell may have gaps between its marks, so its centre is a mean and needn't be a level. Weight in a distant band can pull a mark far out, and the centre too.", "Densities of states are of both spins, and are converged to about 5%, except beside narrow peaks and in dips. Those at the Fermi level are averaged over about 0.1 eV, so beside a steep edge they take in its tail.", "The rest of the states lies in shells that aren't named, such as most elements' outer s, or in no orbital, as between the atoms. Most metals' empty p shells aren't projected on, so their neighbours' counts and shares take in part of that weight.", "These states are calculated without spin–orbit coupling, which would split Ir 5d."], "caution": "The crystal's structure or ground state is in some doubt; see the notes after the results.", "values": {"filled_shells": {"Mo 4d": {"electrons_per_atom": 5.2, "centre_eV": -3.53, "lower_mark_eV": -6.9, "upper_mark_eV": -0.9}, "Ir 5d": {"electrons_per_atom": 7.8, "centre_eV": -4.02, "lower_mark_eV": -6.9, "upper_mark_eV": -1.1}}, "states_at_the_fermi_level_per_eV_per_atom": 0.68, "mean_states_per_eV_per_atom_in_ranges_from_the_fermi_level": {"−1.5 to 0 eV": 0.75, "−0.3 to 0 eV": 0.75, "0 to 0.3 eV": 0.85, "0 to 1.5 eV": 0.94}, "shares_at_the_fermi_level_percent": {"Ir 5d": 85, "Mo 4d": 9, "the rest": 6}, "states_at_the_fermi_level_per_eV_per_atom_of_its_element": {"Mo 4d": 0.36, "Ir 5d": 0.7}}, "structure": {"cell": {"a": 4.766, "c": 4.378}, "sites": [["Mo", "1a", 0, 0, 0], ["Ir", "2c", "1/3", "2/3", 0], ["Ir", "3g", 0.3378, 0, 0.5]], "relaxed_in": "r²SCAN", "starting_structure": "a calculated one from the Alexandria database"}, "ground_state": {"method": "r²SCAN", "program": "our DFT code", "energy_above_hull_meV_per_atom": 38, "magnetic_order": "none"}, "notes_on_the_results": {"notes": ["Within 1.5 eV of the Fermi level the density of states, per eV and atom and averaged over about 0.1 eV, is highest (1.45) at +0.95 eV. Within 1.5 eV of the Fermi level it is lowest (0.54) at −0.85 eV.", "The remaining notes are on the crystal's structure and ground state.", "Another structure of this formula, one from Alexandria in space group Cmmm, lies 21 meV per atom below the crystal."]}, "run_times": {"this_property": ["Our DFT code, r²SCAN single point with density of states (6 atoms, 648 k-points, 3,840-point k-mesh for the density of states): 40 s on 4 vCPUs (AMD EPYC)."]}}